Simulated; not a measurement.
{"step": "AlH(Me-amd)* → AlH* + Me-amd*", "abbreviations": {"Me-amd": "N,N'-dimethylacetamidinate, C4H9N2"}, "face": "Rh(111)", "about": "Part of a network of reactions for the thermal atomic layer deposition of Rh on itself. The slab was cut from the crystal at rev-vdW-DF2's lattice (a = 3.811 Å), and is 6.6 Å thick, with its lowest 50% of atoms held. In rev-vdW-DF2's tests of this slab with Cl, CO and an adatom, a finer k-mesh than the energies' moved an energy of adsorption by up to 0.01 eV (0.6%), a wider cell (where the site was the same) by 0.04 eV (2.1%), and more held layers by 0.06 eV (3.0%), where the percentages are of those energies' mean size. The clean slab has no moment in rev-vdW-DF2, but r²SCAN+rVV10 has a magnetic state that is 3 meV an atom lower, which isn't used.", "method": "Plane-wave PAW DFT in our DFT code. rev-vdW-DF2 made the structures and vibrations, from starts that learned potentials proposed, and r²SCAN+rVV10, optB88-vdW and RPBE are single points on those structures. optB88-vdW is close kin to rev-vdW-DF2, so their agreement shows little, and RPBE has no dispersion, so it binds large fragments too weakly. A star marks what is adsorbed. Each fragment is alone in its cell on a clean face, where a film that grows is crowded and rough. Energies are electronic, with no zero-point energy unless they say so. The slab is Rh64, with its lowest 32 atoms held, in a cell of 1.01 nm² by 25 Å, with a dipole correction. Its k-mesh is 2×2 shifted for structures and 3×3 shifted for energies, which are extrapolated from a Gaussian smearing of 0.2 eV. Each energy had a search for lower electronic states. rev-vdW-DF2's also tested for a magnet, and the other methods have spin only where it found one. Wavenumbers are with the slab held still, so by the reduced mass the stretch of a bond to one of its atoms is too low, by up to about half where that atom is much the lighter. Reactants and products are each at their lowest found, and apart, from runs that aren't among those timed here. Atoms count as bonded within 1.22 times the sum of their covalent radii plus 0.1 Å, and hollows of different stacking aren't told apart.", "search": "The learned potential PET-MAD began 32 scans, and refined the lowest. Another learned potential climbed from 32 copies of the lowest tops. DFT tried 2 of the lowest paths, and a lower one may exist. Moves between sites and conformers are taken to be faster than the step. One calculator jumped between all these structures, which is the likely cause of any warning on its trajectory's energy.", "known_errors": ["Against 15 barriers of small molecules on Ru, Rh, Ir and NiAl, derived from measurements (three are those of functionals that match molecular beams, one of them RPBE), the mean absolute error was 0.41 eV (46% of the mean size) in rev-vdW-DF2, 0.50 (55%) in r²SCAN+rVV10, 0.35 (39%) in optB88-vdW and 0.16 (18%) in RPBE. On average rev-vdW-DF2 put the 7 from the gas 0.56 eV (77%) too low, the 5 splittings on the surface 0.29 eV (31%) too low and the 3 recombinations 0.28 eV (22%) too high. In rev-vdW-DF2, 29 differences between them of over 0.2 eV (0.87 on average) were 58% off, and 86% had the right sign. So rev-vdW-DF2 missed our pass mark (0.2 eV and 25%, with differences under 50% off and 85% right in sign). RPBE met it. Trends between faces are barely tested. No measured case had a halogen, a precursor or a large ligand, or was on Mo or a silicide.", "In all 26 whole reactions that were checked against tabulated enthalpies (of metal halides, carbonyls and RuO₄), all four methods put the way from the gaseous precursor to the film too far uphill, by a mean 1.6 to 1.9 eV a molecule (47% to 57% of the mean size). Their spread doesn't show this error, and how it's shared among the steps is unknown.", "A random 162 steps were searched again on PET-MAD alone, about three times as hard and from another seed. In rev-vdW-DF2 its top was over 0.1 eV lower (about 14% of a typical barrier) in 24, and that much higher in 11. Only 10 of the lower ones were converged saddles that lead to the products, and those were at most 0.5 eV lower.", "As a test of the program alone, VASP made r²SCAN+rVV10 single points on the same structures for 1099 steps of smaller fragments without spin. Its barriers differed from our DFT code's by a mean 0.004 eV (0.6% of their mean size), and by at most 0.03."], "outcome": "The top is a saddle that was converged on DFT's forces, with a negative curvature along its mode. DFT relaxations from its two sides gave the structures before and after it. Those could stop at 0.05 eV/Å, so either may be a shelf and no true minimum. It's the highest point of a path of several stages, not all of which DFT followed. The reactants are still whole on both sides of this saddle, so it only changes how they're bound. A further search went on from there towards the products, and its top lies 0.04 eV lower in rev-vdW-DF2.", "top_above_the_reactants_eV": {"rev-vdW-DF2": 0.79, "r²SCAN+rVV10": 0.8, "optB88-vdW": 0.77, "RPBE": 1.63, "range": "0.86 eV, 86% of their mean size (0.03 eV without RPBE)"}, "reaction_energy_eV": {"rev-vdW-DF2": 0.69, "r²SCAN+rVV10": 0.72, "optB88-vdW": 0.7, "RPBE": 1.35, "range": "0.66 eV, 76% of their mean size (0.03 eV without RPBE)", "signs": "agree"}, "rates": {"about": "By transition-state theory, at kT/h over the highest in free energy of the top and the two sides, with no tunnelling, diffusion or count of equivalent paths. Where two fragments meet, a constant is per site, and is to be multiplied by both coverages. The adsorbate's atoms vibrate harmonically on a rigid slab, with imaginary modes and those under 50 cm⁻¹ raised to that, which understates the entropy of what is loosely bound.", "°C": [200, 300, 400], "forward": {"rev-vdW-DF2_zero_point_change_to_the_top_eV": -0.01, "rev-vdW-DF2_prefactor_over_the_top_at_300_°C_per_s": "6.2e+10", "log10_rate_constant_per_s": {"rev-vdW-DF2": [2.6, 4.0, 5.0], "r²SCAN+rVV10": [2.5, 3.9, 4.9], "optB88-vdW": [2.7, 4.1, 5.1], "RPBE": [-6.4, -3.4, -1.3], "range": [9.1, 7.5, 6.4], "range_without_RPBE": [0.2, 0.2, 0.2]}}, "backward": {"rev-vdW-DF2_zero_point_change_to_the_top_eV": 0.0, "rev-vdW-DF2_prefactor_over_the_top_at_300_°C_per_s": "1.6e+12", "log10_rate_constant_per_s": {"rev-vdW-DF2": [11.2, 11.4, 11.5], "r²SCAN+rVV10": [11.4, 11.5, 11.6], "optB88-vdW": [11.4, 11.6, 11.7], "RPBE": [9.2, 9.7, 10.1], "range": [2.2, 1.9, 1.6], "range_without_RPBE": [0.2, 0.2, 0.2]}}}, "in_rev-vdW-DF2": {"apart": {"AlH(Me-amd)*": "Al to 3 Rh; H to 1 Rh", "AlH*": "Al to 3 Rh", "Me-amd*": "N to 1 Rh (×2)"}, "along_the_path": {"before": {"eV_against_the_top_on_the_structures_mesh": -0.46, "parting_Al1–N12_Å": 1.97, "bonded": "Al to 3 Rh; N to 1 Rh (×2); C to 1 Rh"}, "top": {"eV_against_the_top_on_the_structures_mesh": 0.0, "parting_Al1–N12_Å": 2.0, "bonded": "Al to 3 Rh; N to 1 Rh (×2)"}, "after": {"eV_against_the_top_on_the_structures_mesh": -0.23, "parting_Al1–N12_Å": 2.04, "bonded": "Al to 3 Rh; N to 1 Rh (×2)"}}, "at_the_top": {"bonds_to_the_slab_Å": {"Al1–Rh(s)": [2.38, 2.65, 2.81], "N6–Rh(s)": [2.16], "N12–Rh(s)": [2.2]}, "own_bonds_Å": {"Al1–N6": 2.43, "C2–N6": 1.46, "N6–C7": 1.34, "C7–C8": 1.5, "Al1–N12": 2.0, "C7–N12": 1.37, "N12–C13": 1.46, "Al1–H17": 1.6}, "bader_charge_e": 0.8, "bader_charges_e": {"Al1": 2.06, "C2": 0.32, "N6": -1.13, "C7": 0.91, "C8": 0.01, "N12": -1.26, "C13": 0.32}, "work_function_eV": {"clean": 5.43, "with_it": 4.08}, "d_band_centre_of_the_bonded_atoms_when_clean_eV": -1.77, "largest_move_of_a_slab_atom_Å": 0.13, "wavenumbers_cm-1": "139i 43 60 74 92 152 182 209 217 241 268 274 302 315 361 382 436 476 530 561 593 782 923 989 1017 1076 1085 1106 1124 1145 1321 1341 1363 1391 1394 1411 1417 1425 1433 1444 1448 1830 2854 2888 2933 2944 2953 2988 3000 3015 3054", "structure_Å": "Al1 0.00 0.00 2.06; C2 2.96 -1.87 3.01; H3 4.04 -1.91 2.80; H4 2.79 -1.75 4.09; H5 2.53 -2.83 2.69; N6 2.29 -0.81 2.26; C7 2.47 0.46 2.67; C8 3.52 0.86 3.65; H9 3.14 0.77 4.68; H10 4.40 0.22 3.55; H11 3.82 1.90 3.48; N12 1.49 1.33 2.27; C13 1.42 2.64 2.90; H14 2.24 3.30 2.56; H15 0.47 3.12 2.61; H16 1.45 2.55 4.00; H17 -0.54 -0.21 3.55; Rh(s) -0.23 -1.13 -0.02; Rh(s) -1.54 1.25 0.07; Rh(s) 1.20 1.31 0.10; Rh(s) 2.48 -1.07 0.12"}}, "run_times": ["a search for a fragment's poses with the learned potential PET-MAD (81 atoms): 973 s on 16 vCPUs (Intel Xeon).", "a search for a step's saddles with the learned potential PET-MAD, 2 runs (81 atoms): 1,287 to 1,608 s each on 16 vCPUs (AMD EPYC).", "rev-vdW-DF2 search for a saddle and its ends in our DFT code, with the learned potential PET-MAD choosing the steps, 3 runs (81 atoms): 502 to 2,201 s each on 16 vCPUs (AMD EPYC, Intel Xeon).", "rev-vdW-DF2 relaxation of a slab in our DFT code (64 atoms): 27 s on 16 vCPUs (AMD EPYC).", "rev-vdW-DF2 single point on a slab in our DFT code, with a search for lower electronic states, 3 runs (64 to 81 atoms): 18 to 577 s each on 16 vCPUs (AMD EPYC).", "r²SCAN+rVV10 single point on a slab in our DFT code, with a search for lower electronic states, 2 runs (64 to 81 atoms): 101 to 477 s each on 16 vCPUs (AMD EPYC, Intel Xeon).", "optB88-vdW single point on a slab in our DFT code, with a search for lower electronic states, 2 runs (64 to 81 atoms): 40 to 239 s each on 16 vCPUs (AMD EPYC, Intel Xeon).", "RPBE single point on a slab in our DFT code, with a search for lower electronic states, 2 runs (64 to 81 atoms): 29 to 49 s each on 16 vCPUs (AMD EPYC).", "searches for saddles and their ends with a learned potential, and not DFT (81 atoms): 10 s on one shared H100.", "rev-vdW-DF2 force constants of an adsorbate by finite differences in our DFT code, 3 runs (81 atoms): 597 to 2,175 s each on 16 vCPUs (AMD EPYC, Intel Xeon)."]}